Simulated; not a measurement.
{"formula": "BaP3", "space_group": "C2/m", "property": "point defect", "of": {"defect": "Si on P's site", "site": ["P", "4i", 0.4079, 0, 0.0194]}, "method": {"name": "HSE06 supercell at one k-point, with the atoms held where r²SCAN+rVV10 left them after a search in PBEsol, and corrected for its size", "program": "VASP 6.6.1, with our DFT code for the band gap and the permittivities, and pydefect 0.10.1 for the correction", "known_error": "Only two deep acceptors' levels were checked, which were 0.06 and 0.13 eV deeper than measured."}, "notes": ["Only the nearest neighbours are listed, so longer bonds may be left out."], "caution": "Some of these results are doubtful; see the notes after them.", "values": {"host_band_gap_eV": 1.17, "stable_charges": [1, -1], "further_charges_may_be_stable": true, "transition_levels": [{"charges": "+1/-1", "above_valence_band_eV": 0.61, "below_conduction_band_eV": 0.56}]}, "structure": {"cell": {"a": 11.673, "b": 7.664, "c": 4.764, "beta": 112.63}, "sites": [["Ba", "4i", 0.1729, 0, 0.3139], ["P", "4i", 0.4079, 0, 0.0194], ["P", "8j", 0.0839, 0.2669, 0.7095]], "relaxed_in": "r²SCAN+rVV10", "starting_structure": "a calculated one from the Materials Project"}, "ground_state": {"method": "r²SCAN+rVV10", "program": "our DFT code", "energy_above_hull_meV_per_atom": 0, "magnetic_order": "none"}, "notes_on_the_results": {"notes": ["Charges from +1 to −1 were calculated, in a supercell of 48 atoms whose images lie 9.5 Å apart. There, at one mean-value k-point, away from Γ, VASP relaxed nine defect structures with PBEsol, and then, with r²SCAN+rVV10, the best at each charge that the defect held. A relaxation stops, often at its first step in the second functional, once it is predicted to gain under 4 meV more in the first or 8 meV in the second, and that gain is counted. One that runs out of steps may have up to 50 meV left. The size correction (after Kumagai and Oba) uses a static permittivity of 12.2 to 15.1 by axis. Of two sites it is on the one that is lowest at a charge of −1, by 0.70 eV in PBEsol. Its other charges were started only there, and on another site its levels may differ.", "VASP then ran HSE06 on four of the defect's structures and on the perfect cell, with the atoms held. Those are the states that were stable in r²SCAN or might become so, and the hybrid hasn't tested any other charge. The valence-band top is the perfect cell's highest level, moved by r²SCAN's step from its k-point to the true top, and the gap of 1.2 eV is HSE06's by our DFT code.", "As the Fermi level rises through the gap, the defect's charge goes from +1 to −1. (+1/−1) lies 0.61 eV above the valence-band top and 0.56 eV below the conduction-band bottom. It takes more than one electron at once, but there the charge 0 lies 0.04 eV higher, so near that a negative U isn't shown.", "Counting from the valence-band top, the study from r²SCAN+rVV10's energies, in the same gap, has (+1/0) at 0.52 eV; (0/−1) at 0.61 eV.", "At a charge of −1, it has 3 P at 2.27 Å, where P had 3 P at 2.19 to 2.23 Å. At a charge of +1, it has 4 P at 2.17 to 2.33 Å, where P had 3 P at 2.19 to 2.23 Å, and lies 0.9 Å off the site.", "The remaining notes are on the crystal's structure and ground state.", "At its size, the gap in r²SCAN+rVV10 is typically 20 to 40% too narrow, by our tests, and can be under half the real one."]}, "run_times": {"this_property": ["Our DFT code, r²SCAN single point, 2 runs (8 atoms): 3 s (45 k-points) and 5 s (192 k-points) on 4 vCPUs (AMD EPYC).", "Our DFT code, r²SCAN single point with band energies (8 atoms, 120 k-points, bands at 188 k-points): 5 s on 16 vCPUs (AMD EPYC).", "Our DFT code, r²SCAN single point with band energies, 4 runs (8 atoms): from 4 s (120 k-points, bands at 17 k-points) to 5 s (96 k-points, bands at 4 k-points) on 4 vCPUs (AMD EPYC), summing to 19 s.", "Our DFT code, HSE06 single point with band energies (8 atoms, 90 k-points, bands at 4 k-points): 1.9 min on 16 vCPUs (Intel Xeon).", "Our DFT code, r²SCAN DFPT Γ-point phonons, permittivity and Born charges with their ground state (8 atoms, 120 k-points, further k-points of its own for the field's response): 40 s on 16 vCPUs (Intel Xeon).", "pydefect, finite-size charge corrections, 31 runs: 1 to 3 s each on 4 vCPUs, summing to 66 s.", "Its runs, timed or not, include those on the perfect crystal, and the semilocal search for the defect's structures."]}}